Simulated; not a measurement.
{"formula": "LaGaO3", "space_group": "Pnma", "property": "spin–orbit splittings at the band edges", "method": {"name": "r²SCAN with spin–orbit coupling", "program": "dft", "known_error": "In our tests on 11 semiconductors with no atom heavier than tellurium, r²SCAN's split-off energies were typically 5% under the measured ones (in Carrier and Wei, arXiv:cond-mat/0403409), while its gaps are usually too narrow, and its spin splittings have had only one test against measurement (Sakano et al., arXiv:1205.3005)."}, "notes": ["The bands, and so the gap, were made self-consistent with spin–orbit coupling, with no atom moved.", "The crystal has an inversion, which with time reversal keeps every level twofold, so no band's spins are split.", "Coordinates of k are in the reciprocal axes of the conventional cell.", "The remaining notes are on the crystal's structure and ground state.", "The gap in r²SCAN is typically 20 to 30% too narrow, by our tests."], "values": {"r²SCAN_gap_without_the_coupling_eV": 4.39, "r²SCAN_gap_with_the_coupling_eV": 4.39, "valence_top_at": "zone-boundary point k = (0.5, 0, 0.5)", "conduction_bottom_at": "Γ", "valence_spin_splitting_meV": 0, "valence_spin_splitting_coefficient_α_eV_Å": 0, "conduction_spin_splitting_meV": 0, "conduction_spin_splitting_coefficient_α_eV_Å": 0}, "measured": ["Measured: band gap 4.4 eV (orthorhombic perovskite).", "Measured: band gap 4.4 eV."], "structure": {"cell": {"a": 5.501, "b": 7.782, "c": 5.522}, "sites": [["La", "4c", 0.0203, 0.25, 0.4947], ["Ga", "4a", 0, 0, 0], ["O", "4c", -0.0086, 0.25, 0.9307], ["O", "8d", 0.2261, 0.5371, 0.7267]], "relaxed_in": "r²SCAN", "starting_structure": "a measured one from the Crystallography Open Database"}, "ground_state": {"method": "r²SCAN", "program": "dft", "energy_above_hull_meV_per_atom": 0, "magnetic_order": "none"}, "notes_on_the_results": {"notes": ["Without the coupling, neither edge is a threefold level that lies clear of the other bands, so no split-off energy is given."]}, "run_times": {"this_property": ["r²SCAN+SOC single point with band energies (20 atoms, 36 k-points, with a search for the band edges): 8.1 min on 16 vCPUs (Intel Xeon)."]}}